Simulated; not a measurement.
{"formula": "ZnFeNpO6", "space_group": "P-31c", "property": "relaxed structure and formation energy", "method": {"name": "r²SCAN+U (U = 2.5 eV on Fe and 1 eV on Np)", "program": "dft", "known_error": "On 18 oxides and halides of Np and Pu in our tests, each left out of the fit of its elements' energies, it missed measured formation enthalpies by 0.04 eV per atom on average, but, partly against estimated enthalpies, it put some halides 0.05 to 0.27 too low."}, "notes": ["A learned potential took the relaxation's first steps, and DFT finished it. No distortion of lower symmetry was looked for, except any that an order of spins or orbitals brings, so the crystal may be unstable against one.", "The values with spin–orbit coupling rest on a further run, with no atom moved and the spins started along c. All the others leave it out.", "The hull is built from a list of measured and predicted phases of these elements, in the same method. Most of those were relaxed by a learned potential and then loosely by DFT, which in a few left the potential's cell as it was.", "The energies of the metals with a U, and of O₂, F₂ and Cl₂, each have a shift that is fitted to measured formation enthalpies.", "The formation energy is relative to hcp Zn, Fe's fitted energy, Np's fitted energy and O₂'s fitted energy.", "Our list of phases has no other structure of this formula, so none was compared.", "Neptunium has no stable isotope, so this crystal is radioactive.", "Its gap is called direct or indirect in the zone of the magnetic cell, which is twice as large as the crystal's primitive cell and folds its bands.", "The formation energy isn't corrected for spin–orbit coupling.", "In our tests on oxides, the gap in r²SCAN with a U missed measured ones by 0.5 eV on average, and was about as often too wide as too narrow.", "With spin–orbit coupling a gap in r²SCAN+U is usually too narrow, so it needn't be nearer the real one than the gap without.", "r²SCAN+U can choose the wrong magnetic order, or give one to a crystal that really has none."], "caution": "Some of these results are doubtful; see the notes after them.", "values": {"formation_energy_eV_per_atom": -1.959, "energy_above_hull_meV_per_atom": 159, "band_gap_eV": 1.24, "gap_is_direct": true, "least_direct_gap_eV": 1.24, "density_g_per_cm3": 7.3, "volume_Å3_per_atom": 11.49, "magnetic_order": "antiferromagnetic", "kind_of_order_is_decided_in_this_method": true, "net_moment_μB_per_formula_unit": 0.0, "band_gap_with_spin_orbit_eV": 1.0, "dimensions_of_bonding": 3, "is_polar": false, "nearest_neighbours_Å": {"Np–O": 2.02, "Fe–O": 2.04, "Zn–O": 2.09}, "neighbours": {"Zn": "6 O at 2.09 Å [ZnO₆ octahedron, angles 85 to 95°]", "Fe": "6 O at 2.04 Å [FeO₆ octahedron]", "Np": "6 O at 2.02 Å [NpO₆ octahedron, angles 85 to 93°]", "O": "1 Np at 2.02 Å, 1 Fe at 2.04 Å and 1 Zn at 2.09 Å"}, "shortest_distances_of_other_pairs_Å": {"Zn–Np": 2.98, "Zn–Fe": 3.73, "Fe–Np": 3.73}, "lowest_mixture_of_other_formulas": [{"formula": "NpO3", "space_group": "I4/mcm", "share_of_atoms": 0.444, "formation_energy_eV_per_atom": -2.846, "structure_is_by_analogy": true}, {"formula": "ZnFe2O4", "space_group": "Fd-3m", "share_of_atoms": 0.389, "formation_energy_eV_per_atom": -1.705, "structure_is_from": "the Materials Project"}, {"formula": "ZnO", "space_group": "P6_3mc", "share_of_atoms": 0.111, "formation_energy_eV_per_atom": -1.71, "structure_is_from": "the Materials Project"}, {"formula": "O2", "share_of_atoms": 0.056}], "energy_above_that_mixture_meV_per_atom": 159}, "structure": {"cell": {"a": 5.164, "c": 8.954}, "sites": [["Zn", "2c", "1/3", "2/3", 0.25], ["Fe", "2b", 0, 0, 0], ["Np", "2d", "2/3", "1/3", 0.25], ["O", "12i", 0.0115, 0.3341, 0.6268]], "relaxed_in": "r²SCAN+U (U = 2.5 eV on Fe and 1 eV on Np)", "before_relaxation": {"source": "a calculated one from the Alexandria database", "space_group": "P-31c", "cell": {"a": 5.22, "c": 9.072}, "sites": [["Zn", "2c", "1/3", "2/3", 0.25], ["Fe", "2b", 0, 0, 0], ["Np", "2d", "2/3", "1/3", 0.25], ["O", "12i", 0.0143, 0.3347, 0.627]]}}, "notes_on_the_results": {"notes": ["Through its 6 O, Zn shares edges with 3 Np, and corners with 6 Fe. Through its 6 O, Fe shares corners with 6 Zn and 6 Np. Through its 6 O, Np shares edges with 3 Zn, and corners with 6 Fe.", "Occupations of the d and f shells' natural orbitals, out of 1 for each spin, with U = 2.5 eV on Fe and 1 eV on Np: Fe, majority 0.99 × 3, 0.98 × 2 and minority 0.25 × 2, 0.10, 0.08 × 2; Np, 0.41, 0.39, 0.36, 0.23, 0.21, 0.19, 0.01 in both spins.", "Its band edges weren't searched for again with spin–orbit coupling, so its gap with that may be too wide."]}, "run_times": {"relaxation_and_ground_state": ["The learned potential PET-OMat, first guess at the structure, which DFT may not use (18 atoms): 28 s on 4 vCPUs (AMD EPYC).", "r²SCAN+U single point, 7 runs (18 atoms): from 7 s (48 k-points, light settings) to 19 s (48 k-points, spin-polarised) on 4 vCPUs (AMD EPYC), summing to 85 s.", "r²SCAN+U single point, 9 runs (spin-polarised): from 9 s (36 atoms, 24 k-points, light settings) to 39 s (36 atoms, 160 k-points) on 16 vCPUs (AMD EPYC), summing to 2.9 min.", "r²SCAN+U relaxation (18 atoms, 48 k-points, spin-polarised, 5 steps): 20 s on 16 vCPUs (AMD EPYC).", "r²SCAN+U single point with band energies, 4 runs (36 atoms, spin-polarised): from 17 s (16 k-points, bands at 13 k-points) to 60 s (160 k-points, bands at 23 k-points) on 16 vCPUs (AMD EPYC), summing to 3.0 min.", "r²SCAN+U+SOC single point with band energies (36 atoms, 16 k-points, bands at 13 k-points): 2.8 min on 16 vCPUs (AMD EPYC).", "Together these used 2.5 vCPU-hours."]}}